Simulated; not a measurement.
{"formula": "Sr2FePaO6", "space_group": "Fm-3m", "property": "relaxed structure and formation energy", "method": {"name": "r²SCAN+U (U = 2.5 eV on Fe)", "program": "dft", "known_error": "On oxides and halides with a U in our tests, it missed measured formation enthalpies by 0.03 eV per atom and volumes by 1% on average."}, "notes": ["A learned potential took the relaxation's first steps, and DFT finished it. No distortion of lower symmetry was looked for, except any that an order of spins or orbitals brings, so the crystal may be unstable against one.", "The values with spin–orbit coupling rest on a further run, with no atom moved and the spins started along c. All the others leave it out. With Pa to Cm we haven't tested the coupling's effect on the formation energy against measurement, and it can differ much between functionals and between programs.", "The hull is built from a list of measured and predicted phases of these elements, in the same method. Most of those were relaxed by a learned potential and then loosely by DFT, which in a few left the potential's cell as it was.", "The energies of the metals with a U, and of O₂, F₂ and Cl₂, each have a shift that is fitted to measured formation enthalpies.", "Our list of phases has no other structure of this formula, so none was compared.", "Few compounds of Pa have been made, so a missing competing phase is likelier than usual.", "Protactinium has no stable isotope, so this crystal is radioactive.", "Its gap is called direct or indirect in the zone of the magnetic cell, which is twice as large as the crystal's primitive cell and folds its bands.", "In our tests on oxides, the gap in r²SCAN with a U missed measured ones by 0.5 eV on average, and was about as often too wide as too narrow.", "With spin–orbit coupling a gap in r²SCAN+U is usually too narrow, so it needn't be nearer the real one than the gap without.", "r²SCAN+U can choose the wrong magnetic order, or give one to a crystal that really has none."], "caution": "Some of these results are doubtful; see the notes after them.", "values": {"formation_energy_eV_per_atom": -3.105, "energy_above_hull_meV_per_atom": 81, "band_gap_eV": 2.6, "gap_is_direct": false, "least_direct_gap_eV": 2.65, "density_g_per_cm3": 6.47, "volume_Å3_per_atom": 14.31, "magnetic_order": "antiferromagnetic", "kind_of_order_is_decided_in_this_method": true, "net_moment_μB_per_formula_unit": 0.0, "formation_energy_with_spin_orbit_eV_per_atom": -3.119, "band_gap_with_spin_orbit_eV": 2.4, "dimensions_of_bonding": 3, "is_polar": false, "nearest_neighbours_Å": {"Fe–O": 2.01, "Pa–O": 2.15, "Sr–O": 2.94}, "neighbours": {"Sr": "12 O at 2.94 Å [SrO₁₂ cuboctahedron]", "Fe": "6 O at 2.01 Å [FeO₆ octahedron]", "Pa": "6 O at 2.15 Å [PaO₆ octahedron]", "O": "1 Fe at 2.01 Å, 1 Pa at 2.15 Å and 4 Sr at 2.94 Å"}, "shortest_distances_of_other_pairs_Å": {"Sr–Fe": 3.6, "Sr–Pa": 3.6}, "lowest_mixture_of_other_formulas": [{"formula": "Sr3Fe2O6", "space_group": "I4/mmm", "share_of_atoms": 0.55, "formation_energy_eV_per_atom": -2.55, "structure_is_from": "the Materials Project"}, {"formula": "SrPa2O6", "space_group": "C2/m", "share_of_atoms": 0.45, "formation_energy_eV_per_atom": -3.964, "structure_is_from": "our own calculations"}], "energy_above_that_mixture_meV_per_atom": 81}, "structure": {"cell": {"a": 8.304}, "sites": [["Sr", "8c", 0.25, 0.25, 0.25], ["Fe", "4a", 0, 0, 0], ["Pa", "4b", 0.5, 0.5, 0.5], ["O", "24e", 0.2416, 0, 0]], "relaxed_in": "r²SCAN+U (U = 2.5 eV on Fe)", "before_relaxation": {"source": "a guess, made by putting other elements into a known structure and scaling its cell", "space_group": "Fm-3m", "cell": {"a": 8.251}, "sites": [["Sr", "8c", 0.25, 0.25, 0.25], ["Fe", "4a", 0, 0, 0], ["Pa", "4b", 0.5, 0.5, 0.5], ["O", "24e", 0.2498, 0, 0]]}}, "notes_on_the_results": {"notes": ["Through its 12 O, Sr shares faces with 6 Sr, 4 Fe and 4 Pa, and corners with 12 Sr. Through its 6 O, Fe shares faces with 8 Sr, and corners with 6 Pa. Through its 6 O, Pa shares faces with 8 Sr, and corners with 6 Fe.", "The formation energy is relative to fcc Sr (ferromagnetic in r²SCAN, unlike the real metal; the moments lower that metal by about 8 meV per Sr atom), Fe's fitted energy, tetragonal Pa and O₂'s fitted energy.", "In rougher runs, whose k-points may differ, another magnetic order lies only 0.1 meV per Fe above the one that is given, and has a gap in r²SCAN+U that is about 0.4 eV narrower.", "Occupations of the d shells' natural orbitals, out of 1 for each spin, with U = 2.5 eV on Fe: Fe, majority 1.00 × 3, 0.99 × 2 and minority 0.27 × 2, 0.08 × 3."]}, "run_times": {"relaxation_and_ground_state": ["The learned potential PET-OMat, first guess at the structure, which DFT may not use (10 atoms): 9 s on 4 vCPUs (Intel Xeon).", "r²SCAN+U single point, 8 runs: from 6 s (10 atoms, 4×4×4 k-mesh, light settings) to 25 s (20 atoms, 32 k-points, spin-polarised, light settings) on 4 vCPUs (Intel Xeon), summing to 2.3 min.", "r²SCAN+U single point (20 atoms, 256 k-points, spin-polarised): 40 s on 16 vCPUs (Intel Xeon).", "r²SCAN+U relaxation (10 atoms, 4×4×4 k-mesh, spin-polarised, 5 steps): 41 s on 4 vCPUs (Intel Xeon).", "r²SCAN+U single point with band energies, 2 runs (20 atoms, 256 k-points, spin-polarised): 20 s (bands at 19 k-points) and 43 s (bands at 39 k-points) on 16 vCPUs (Intel Xeon).", "r²SCAN+U single point with band energies (20 atoms, 25 k-points, bands at 9 k-points, spin-polarised): 33 s on 4 vCPUs (Intel Xeon).", "r²SCAN+U+SOC single point with band energies, 2 runs (20 atoms, 25 k-points): 77 s (bands at 9 k-points) and 7.2 min (with a search for the band edges over many further k-points) on 16 vCPUs.", "Together these used 3.0 vCPU-hours."]}}